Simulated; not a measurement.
{"formula": "Na6CuF8", "space_group": "I4/mmm", "property": "electric field gradients and quadrupole couplings", "method": {"name": "r²SCAN+U (U = 3 eV on Cu)", "program": "dft", "known_error": "In our tests on 74 crystals, none a known magnet or with a U, 83 quadrupole couplings lay typically 10% from the measured ones, but small ones can be far off, and in four salts with nearly degenerate d orbitals Fe's Mössbauer splittings were mostly 1.6 to 3 times too large."}, "notes": ["The gradients are for atoms at rest. Vzz is the tensor's principal value of largest size. A coupling is the size of eQVzz/h, for the isotope's tabulated quadrupole moment Q (Stone, IAEA, INDC(NDS)-0833, 2021). A site's number counts its element's sites in the structure's order.", "The gradients are those of the magnetic state, whose order, uneven filling of the orbitals or slight distortion can give a site a gradient or an asymmetry that the structure's symmetry forbids. Where it makes a site's atoms differ, the largest is given. An NQR line leaves out the hyperfine field of that order, which would split it.", "The remaining notes are on the crystal's structure and ground state.", "In our tests on five chlorides and bromides, the gap in r²SCAN with a U was up to 1.5 eV too narrow. We have tested no fluoride, whose gap may be several eV too narrow.", "r²SCAN+U can choose the wrong magnetic order, or give one to a crystal that really has none.", "With a U, an order of the d orbitals can distort a crystal far more than it really does."], "caution": "The crystal's structure or ground state is in some doubt; see the notes after the results.", "values": {"sites": {"Na1": {"Vzz_1e21_V_per_m2": 0.47, "asymmetry": 0.32, "isotope": "23Na", "quadrupole_coupling_size_MHz": 1.18, "highest_NQR_line_MHz": 0.6}, "Na2": {"Vzz_1e21_V_per_m2": 0.76, "asymmetry": 0.7, "isotope": "23Na", "quadrupole_coupling_size_MHz": 1.92, "highest_NQR_line_MHz": 1.03}, "Cu": {"Vzz_1e21_V_per_m2": 29.9, "asymmetry": 0.0, "Vzz_axis": "along c (towards a neighbouring F)", "isotope": "63Cu", "quadrupole_coupling_size_MHz": 159, "highest_NQR_line_MHz": 79.5}, "F1": {"Vzz_1e21_V_per_m2": -0.34, "asymmetry": 0.0}, "F2": {"Vzz_1e21_V_per_m2": 7.26, "asymmetry": 0.0}, "F3": {"Vzz_1e21_V_per_m2": 3.58, "asymmetry": 0.0}}}, "structure": {"cell": {"a": 6.494, "c": 9.087}, "sites": [["Na", "4c", 0, 0.5, 0], ["Na", "8f", 0.25, 0.25, 0.25], ["Cu", "2a", 0, 0, 0], ["F", "4d", 0, 0.5, 0.25], ["F", "4e", 0, 0, 0.2105], ["F", "8h", 0.2279, 0.2279, 0]], "relaxed_in": "r²SCAN+U (U = 3 eV on Cu)", "starting_structure": "a calculated one, made by putting other elements into a structure from the Materials Project or the Crystallography Open Database and relaxing it with the learned potential PET-OMat"}, "ground_state": {"method": "r²SCAN+U", "program": "dft", "energy_above_hull_meV_per_atom": 12, "magnetic_order": "ferromagnetic", "kind_of_order_is_decided_in_this_method": false}, "notes_on_the_results": {"notes": ["By Löwdin's projections, Cu's d orbitals hold 9.16 electrons, and dxy + dx²−y² − (dxz + dyz)/2 − dz² is +0.81, with z along the axis of Vzz. These counts move charge from anions to cations, so they compare only between sites with like neighbours, and to about 0.03 electron. A positive imbalance makes Vzz more positive, but uneven p orbitals, which aren't counted, often outweigh it.", "The remaining notes are on the crystal's structure and ground state.", "The crystal's relaxation began in space group Fm-3m with 15 atoms in the primitive cell, and didn't keep that symmetry.", "The magnetic order is undecided, since the lowest states are too close to rank with confidence.", "The gap depends on the order: in r²SCAN+U and on the same k-points, another state, with opposed spins and no net moment, has a gap that is 0.08 eV wider.", "The electrons with a U may settle in several states, and this is the lowest that a search found in this cell."]}, "run_times": {"this_property": ["r²SCAN+U single point with electric field gradients (15 atoms, 192 k-points, spin-polarised): 49 s on 4 vCPUs (Intel Xeon).", "r²SCAN+U single point (15 atoms, 192 k-points, spin-polarised): 58 s on 4 vCPUs (Intel Xeon).", "Together these used 7.1 vCPU-minutes."]}}